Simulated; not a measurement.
{"molecule": "CNMe", "what": "The cross section and rate for the ionisation of methyl isocyanide by electrons, with its polarisability, in the gas", "formula": "C2H3N", "smiles": "[C-]#[N+]C", "about": "Each species is calculated as one molecule in vacuum, in its lowest form found. Molecules are chosen to fill series, and some have never been made.", "method": {"structure": "The lowest form found of the neutral, a singlet, from starts that the learned potential OrbMol-v2 proposed. It was relaxed in ωB97X-D3(BJ), in PySCF.", "cross_section": "The binary-encounter-Bethe (BEB) model of Kim and Rudd (Phys. Rev. A 50, 3954), a formula with no fitted constant, on the binding and kinetic energies of Hartree–Fock orbitals from PySCF 2.15.1. Those are in def2-TZVP. The level with the largest share (100%) of the orbital that ωB97X-D3(BJ)'s ion lacks is moved to ωB97M-V's vertical ionisation energy, as is any that lies above that, and the others keep Hartree–Fock's energies, which are often too deep. The rates depend strongly on those levels, so they're rougher than the peak. It's the total over all the ions that a collision gives, but leaves out excitation followed by autoionisation. Orbitals of like energies are listed together.", "on_G₀W₀'s_levels": "The same sum, on ωB97X-D3(BJ)'s orbitals in that basis, with their binding energies from PySCF's G₀W₀ (density-fitted, by analytic continuation), and with no level moved. Each estimates a band of the photoelectron spectrum, without spin–orbit coupling, though beyond about 20 eV a real band often breaks up into satellites. Levels that DFT puts deeper than 40 eV only keep DFT's energies, and are marked so. A level's make-up is Löwdin's, in the free atoms' orbitals.", "dipole_and_polarisability": "ωB97M-V without its VV10 term, in PySCF, with all electrons in x2c-TZVPPall and diffuse functions. The polarisability is the electronic part alone, from the dipole in small static fields."}, "checks_against_measurements": ["On 13 measured peak cross sections of main-group molecules (etchants, CO2 and halides of Si, Ga, Ge and Sn), BEB on Hartree–Fock's levels is off by a mean of 1.54 Å² (20.6%), and it misses the limits that were set beforehand (20% in values, 50% in their differences, and 85% of those with the right sign). Its mean signed error is -9.8%, and its largest is 3.71 Å². Its differences between related molecules are 38% off, and 10 of the 11 that are clearly not zero have the right sign. On those 13, BEB on G₀W₀'s levels is off by 22.7%, and misses the limits too. On 7 more (alcohols, oxides of nitrogen and C2H2), which are too few to judge, the two are off by 12.5% and 20.6%, or 16.1% and 19.5% with a rough value for SiMe4.", "The rates, and the cross sections away from the peak, aren't checked.", "On 240 measured photoelectron bands up to 20 eV, of 50 small closed-shell molecules with no metal (matched in order), G₀W₀ is off by a mean of 0.24 eV (1.6%) and at most 1.0 eV, which passes the limit of 3% that was set beforehand. On 58 measured first bands of closed shells, many with heavy atoms, G₀W₀ is off by a mean of 0.15 eV (1.3%) and at most 0.5 eV, which passes the limit of 3% that was set beforehand. Radicals' aren't checked.", "On 16 measured polarisabilities (of hydrides, halides, three metallocenes and OsO4), ωB97M-V is off by a mean of 0.31 Å³ (3.6%), which passes the limit of 6% that was set beforehand, as do its trends. Its mean signed error is -2.2%, and its largest is 0.93 Å³. Its differences between related molecules are 11% off, and 23 of the 23 that are clearly not zero have the right sign."], "vertical_ionisation_energy_eV": {"ωB97M-V": 11.51, "PBE0-D3(BJ)": 11.24, "r²SCAN-D4": 11.1, "B2GP-PLYP-D3(BJ)": 11.34, "CCSD(T)": 11.3}, "Hartree–Fock_orbitals_[binding_eV,kinetic_eV,electrons]": [[12.8, 39.8, 2, "moved to the ionisation energy"], [12.9, 38.5, 4], [17.5, 28.4, 4], [20.1, 43.4, 2], [28.0, 43.7, 2], [34.6, 58.1, 2], [307.1, 436.1, 4], [424.3, 601.7, 2]], "BEB_cross_section_Å²": {"12 eV": 0.0395, "15 eV": 0.563, "20 eV": 1.7, "30 eV": 3.67, "50 eV": 5.45, "70 eV": 5.92, "100 eV": 5.88, "200 eV": 4.77, "500 eV": 2.85, "1000 eV": 1.74}, "its_peak": {"eV": 80, "Å²": 5.96}, "BEB_rate_coefficient_for_Maxwellian_electrons_m³_per_s": {"kT = 2 eV": {"value": 7.2e-17, "with_the_methods'_highest_and_lowest_ionisation_energies": [7.2e-17, 8.3e-17]}, "kT = 3 eV": {"value": 7.6e-16, "with_the_methods'_highest_and_lowest_ionisation_energies": [7.6e-16, 8.3e-16]}, "kT = 5 eV": {"value": 6e-15, "with_the_methods'_highest_and_lowest_ionisation_energies": [6e-15, 6.3e-15]}, "kT = 10 eV": {"value": 3.6e-14, "with_the_methods'_highest_and_lowest_ionisation_energies": [3.6e-14, 3.7e-14]}}, "on_G₀W₀'s_levels": {"G₀W₀_levels_[binding_eV,kinetic_eV,electrons,make-up]": [[11.7, 40.9, 2, "48% C 2s, 47% C 2p"], [12.8, 39.8, 4, "48% N 2p, 37% C 2p"], [16.7, 29.3, 4, "52% C 2p, 24% H 1s"], [18.8, 43.9, 2, "34% C 2p, 26% N 2p"], [25.2, 45.8, 2, "40% C 2s, 36% N 2p"], [30.2, 58.5, 2, "50% N 2s, 26% C 2s"], [281.0, 435.5, 4, "99% C 1s", "DFT's"], [393.1, 601.1, 2, "99% N 1s", "DFT's"]], "BEB_cross_section_Å²": {"12 eV": 0.0255, "15 eV": 0.564, "20 eV": 1.8, "30 eV": 3.87, "50 eV": 5.73, "70 eV": 6.21, "100 eV": 6.15, "200 eV": 4.99, "500 eV": 2.97, "1000 eV": 1.81}, "its_peak": {"eV": 80, "Å²": 6.25}, "BEB_rate_coefficient_for_Maxwellian_electrons_m³_per_s": {"kT = 2 eV": 7.2e-17, "kT = 3 eV": 7.8e-16, "kT = 5 eV": 6.3e-15, "kT = 10 eV": 3.8e-14}, "agreement": "Its first level, at 11.66 eV, is 1% above ωB97M-V's vertical ionisation energy. Its peak is 5% above that on Hartree–Fock's levels, and its rate at kT = 3 eV is 3% above theirs."}, "in_ωB97M-V": {"dipole_moment_D": 3.84, "mean_polarisability_Å³": 4.63}, "atoms_in_ωB97X-D3(BJ)_Å": "C 0.000 0.000 0.000; N -1.159 -0.051 -0.095; C -2.576 -0.114 -0.210; H -2.848 -0.853 -0.965; H -3.008 -0.400 0.749; H -2.962 0.862 -0.505", "run_times": ["ωB97X-D3(BJ) relaxations of a neutral species, with its vibrations, and its single points in four functionals and with spin–orbit coupling, and its ions at that structure, its Hartree–Fock orbitals and its dipole in small fields, in PySCF (6 atoms): 98 s on 4 vCPUs (AMD EPYC).", "ωB97X-D3(BJ) single points of a neutral and its cation, with the neutral's Hartree–Fock orbitals and G0W0 levels, in PySCF (6 atoms): 13 s on 4 vCPUs (AMD EPYC)."]}